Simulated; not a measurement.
{"formula": "Y6PtAu5", "space_group": "Immm", "property": "electric field gradients and quadrupole couplings", "method": {"name": "r²SCAN", "program": "dft", "known_error": "In our tests on 74 crystals, 83 quadrupole couplings of various elements lay typically 10% from the measured ones, and within 25% four times in five, though small ones can be far off."}, "notes": ["Spin–orbit coupling is left out, which can move the gradients at and beside Pt and Au. In our tests it moved some heavy elements' by next to nothing, and Bi's in Bi₂Se₃ by over half."], "caution": "Some of these results are doubtful; see the notes after them.", "structure": {"cell": {"a": 5.042, "b": 7.153, "c": 15.112}, "sites": [["Y", "4g", 0, 0.2432, 0], ["Y", "8l", 0, 0.2537, 0.3363], ["Pt", "2b", 0, 0.5, 0.5], ["Au", "2c", 0.5, 0.5, 0], ["Au", "4i", 0, 0, 0.1727], ["Au", "4j", 0.5, 0, 0.3347]], "relaxed_in": "r²SCAN", "starting_structure": "a calculated one from the Alexandria database"}, "values": {"sites": null}, "ground_state": {"method": "r²SCAN", "program": "dft", "energy_above_hull_meV_per_atom": 49, "magnetic_order": "none"}, "notes_on_the_results": {"notes": ["The gradients are for atoms at rest. Vzz is the tensor's principal value of largest size, in 10²¹ V/m², and η its asymmetry. C_Q is the size of eQVzz/h, for ¹⁹⁷Au, which has spin 3/2 and Q = +547 mb (Stone, IAEA, INDC(NDS)-0833, 2021). A site's number counts its element's sites in the structure's order. None is given as a value, since a gradient at Au didn't settle.", "At Au1, Vzz = −2.00 along a and η = 0.27, so ¹⁹⁷Au has C_Q = 26.5 MHz and its NQR line at 13.4 MHz. A coarser mesh of k-points changes it by 15%.", "The gradient at Au2 didn't settle, since its Vzz of about −1.03 changes by 0.29 on a coarser mesh of k-points.", "At Au3, Vzz = +0.94 along a and η = 0.47, so ¹⁹⁷Au has C_Q = 12.5 MHz and its NQR line at 6.47 MHz. A coarser mesh of k-points changes it by 9%.", "By Löwdin's projections, Au1's d orbitals hold 9.60 electrons, and dxy + dx²−y² − (dxz + dyz)/2 − dz² is −0.01, with z along the axis of Vzz; Au3's d orbitals hold 9.60 electrons, and dxy + dx²−y² − (dxz + dyz)/2 − dz² is 0.00, with z along the axis of Vzz. These counts move charge from anions to cations, so they compare only between sites with like neighbours, and to about 0.03 electron. A positive imbalance makes Vzz more positive, but uneven p orbitals, which aren't counted, often outweigh it.", "Vzz at other sites: Y1 +1.23, Y2 −1.12, Pt +2.31.", "At another element's site that isn't called unsure, a coarser mesh of k-points may change the gradient by up to a quarter, or by 0.04 × 10²¹ V/m² where it is small."]}, "run_times": {"this_property": ["r²SCAN single point with electric field gradients, 2 runs (12 atoms, 800 eV cutoff): 22 s (320 k-points) and 36 s (648 k-points) on 16 vCPUs (AMD EPYC).", "r²SCAN single point (12 atoms, 320 k-points): 16 s on 16 vCPUs (AMD EPYC).", "Together these used 20 vCPU-minutes."]}}